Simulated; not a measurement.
{"property": "how strain changes a hop's barrier", "host": "zinc-blende BAs", "formula": "BAs", "defect": "an interstitial H", "symbol": "H_i", "method": "Plane-wave PAW DFT in our DFT code, in a supercell of 256 sites with one k-point away from Γ, Gaussian smearing of 0.01 eV and no symmetry, at 0 K and without vibrations, dispersion or spin–orbit coupling. The starts are the lowest form and the highest saddle of the lowest path for long-range travel that a search with elastic bands had found in r²SCAN, without strain and with an older build. r²SCAN relaxed the atoms to 0.005 eV/Å without strain, and to 0.01 at each strain of the series. The saddle, to twice those forces, came from a minimum-mode search that tested its curvature and order once but not its ends, and was mostly followed by relaxations across that mode and our own Newton steps along it. HSE06 and PBEsol each moved the atoms again, without strain. Each method has its own lattice and elastic constants, and its cutoff's middle is 570 eV in r²SCAN, 510 eV in HSE06 and 510 eV in PBEsol. Each relaxed cell was searched for lower electronic states. A strained one starts from the unstrained structure and magnetic order, so another form may come lower under strain. Dipoles come from the stress less the perfect supercell's, averaged over the defect's own symmetry. Charged formation energies have Kumagai and Oba's correction, with r²SCAN's static permittivity and its slope in the strain. Their dipoles take the band edge's own slope, in place of the program's estimated offset. A barrier is a plain difference of energies.", "known_error": "This kind missed its check against measurements. The main methods missed five measured migration volumes, all small, by 93% of their mean size on average. Only one was in a host with a gap, germanium, where r²SCAN has the right sign but over twice the size. No saddle's anisotropy was checked. A migration volume can depend on the supercell's size, mostly in oxides and Ge. In r²SCAN a larger supercell changed 13 of 77 migration volumes by over 10% and 0.5 Å³, with a median of 19% among those. Ten of them were among the 32 in oxides, and two among the five in Ge.", "definitions": "Strain and stress are positive in tension. The conventional cell's a lies along x and its b in the plane of x and y, and tensors are listed as xx, yy, zz, yz, xz and xy. The elastic dipole is minus the formation energy's slope in the strain, with the atoms' chemical potentials fixed. The relaxation volume is that energy's slope in the pressure, where 1 Å³ is 6.24 meV/GPa. It's the crystal's change of volume at a fixed number of sites. An atom's listed neighbours are only its nearest, and may leave out bonds that are over about a tenth longer. A charged defect's values depend on where its electrons go, and have the Fermi level tied to the valence band's top unless they name the conduction band. Where a strain splits either edge, dipoles and slopes take its mean. The barrier is the saddle's energy over the lowest form's, which needn't lie beside it, and leaves out the defect's formation. The migration dipole is the saddle's less the mean over the lowest form's orientations, and a positive migration volume means that pressure raises the barrier. Under biaxial strain the crystal is a film on the named plane with a free face, and under uniaxial stress a bar along the named direction with free sides, both by linear elasticity. Slopes are for the printed orientation under each equivalent plane or direction. The series takes at each sign the one that lowers the energy most, as if the defect could turn, and does so for the form and the saddle separately, so it gives the easiest copy of this hop, which needn't be enough for long-range travel. The barrier's slopes hold only while a strain splits the lowest form's orientations by less than kT.", "notes": ["This charge needn't be the stable one at a given Fermi level."], "host_crystal": {"space_group": "F-43m", "a_b_c_Å": {"r²SCAN": [4.784, 4.784, 4.784], "HSE06": [4.771, 4.771, 4.771], "PBEsol": [4.767, 4.767, 4.767]}, "volume_per_atom_Å3": {"r²SCAN": 13.69, "HSE06": 13.58, "PBEsol": 13.54}, "bulk_modulus_GPa": {"r²SCAN": 141, "HSE06": 146, "PBEsol": 140}, "elastic_constants_in_r²SCAN_GPa": {"C11": 289, "C12": 66, "C44": 157}, "band_gap_eV": {"r²SCAN": 1.38, "HSE06": 1.82, "PBEsol": 1.08}, "gap_under_pressure_meV_per_GPa": {"r²SCAN": -7.1, "HSE06": -6.6, "PBEsol": -7.0}}, "lowest_form": {"charge": 1, "net_spin_μB": 0, "structure_in_r²SCAN": {"point_group_within_0.04_Å": "m", "in_words": "One H lies between the sites, with 1 B at 1.27 Å and 1 As at 1.59 Å. The host's other largest moves are As by 0.39 Å and B by 0.34 Å.", "nearest_atoms_Å": ["H 0.00 0.00 0.00", "B -0.60 0.60 0.94", "As 1.02 -1.02 -0.67"]}, "Bader_charges_and_volumes_in_r²SCAN": "H -0.49 e and 5.2 Å³; the perfect host's As -0.22 e and 18.7 Å³; the perfect host's B +0.22 e and 8.7 Å³", "elastic_dipole_eV": {"r²SCAN": [7.4, 7.4, 7.1, 3.0, -3.0, -3.2], "HSE06": [7.1, 7.1, 6.6, 2.5, -2.5, -2.8], "PBEsol": [6.8, 6.8, 6.1, 2.2, -2.2, -2.6]}, "relaxation_volume_Å3": {"r²SCAN": 8.3, "HSE06": 7.6, "PBEsol": 7.5}, "relaxation_volume_with_the_Fermi_level_at_the_conduction_band_Å3": {"r²SCAN": 7.2, "HSE06": 6.5, "PBEsol": 6.4}}, "saddle": {"charge": 1, "net_spin_μB": 0, "structure_in_r²SCAN": {"point_group_within_0.04_Å": "mm2", "in_words": "One H lies between the sites, with 1 As at 1.59 Å and 2 B at 1.72 Å.", "nearest_atoms_Å": ["H 0.00 0.00 0.00", "As -1.59 0.00 0.00", "B -0.18 1.21 -1.21", "B -0.18 -1.21 1.21"]}, "Bader_charges_and_volumes_in_r²SCAN": "H -0.06 e and 3.6 Å³", "elastic_dipole_eV": {"r²SCAN": [4.6, 3.9, 3.9, 1.6, 0.0, 0.0], "HSE06": [4.5, 3.7, 3.7, 1.7, 0.0, 0.0], "PBEsol": [4.2, 3.4, 3.4, 1.9, 0.0, 0.0]}, "relaxation_volume_Å3": {"r²SCAN": 4.7, "HSE06": 4.4, "PBEsol": 4.2}, "relaxation_volume_with_the_Fermi_level_at_the_conduction_band_Å3": {"r²SCAN": 3.5, "HSE06": 3.3, "PBEsol": 3.1}}, "hop": {"largest_moves_between_its_ends": "H by (0.0, 0.8, -1.6) Å", "barrier_eV": {"r²SCAN": 0.76, "HSE06": 0.71, "PBEsol": 0.56}, "migration_dipole_eV": {"r²SCAN": [-2.7, -3.4, -3.4, 1.6, 0.0, 0.0], "HSE06": [-2.4, -3.2, -3.2, 1.7, 0.0, 0.0], "PBEsol": [-2.3, -3.2, -3.2, 1.9, 0.0, 0.0]}, "migration_volume_Å3": {"r²SCAN": -3.6, "HSE06": -3.2, "PBEsol": -3.3}, "slopes_of_the_barrier": {"meV_per_%_of_biaxial_strain": {"(0 0 1), (0 1 0)": {"r²SCAN": 46, "HSE06": 40, "PBEsol": 39}, "(1 0 0)": {"r²SCAN": 57, "HSE06": 52, "PBEsol": 52}}, "meV_per_%_of_strain_under_uniaxial_stress": {"[1 1 0], [1 -1 0], [1 0 -1], [1 0 1]": {"r²SCAN": 22, "HSE06": 20, "PBEsol": 19}, "[0 1 1]": {"r²SCAN": 11, "HSE06": 8, "PBEsol": 7}, "[0 1 -1]": {"r²SCAN": 44, "HSE06": 43, "PBEsol": 44}}}, "classical_rates_with_an_assumed_prefactor_of_1e13_per_s": {"at_400_°C": {"log10_of_hops_per_s": {"r²SCAN": 7.3, "HSE06": 7.7, "PBEsol": 8.8}, "factor_at_1_GPa_of_pressure": {"r²SCAN": 1.5, "HSE06": 1.4, "PBEsol": 1.4}, "range_of_the_methods_in_decades": 1.5}}}, "agreement_of_the_methods": "Each of the defect's volumes and slopes has 3 methods. Of the 10 that aren't close to zero, they agree on every sign, and their range is a median 12% of the largest size. With r²SCAN in VASP at 600 eV, on the same lattice, elastic constants and k-points, the migration volume is -3.7 Å³ against -3.6, which differs by 1% of the host's volume per atom. Its dipole's components change by up to 0.1 eV and its principal values by 0.2, of at most 5.1.", "series_in_r²SCAN": {"hydrostatic_pressure": {"volume_change_%": [-1.5, 0.0, 1.5], "pressure_GPa": [2.18, 0.0, -2.04], "lowest_form": {"mean_distance_from_H_to_its_1_nearest_B_Å": [1.261, 1.266, 1.271]}, "saddle": {"mean_distance_from_H_to_its_1_nearest_As_Å": [1.592, 1.591, 1.589]}, "barrier_eV": [0.717, 0.765, 0.813]}, "biaxial_strain_on_(0 0 1)_unless_another_is_named": {"strain_%": [-2.0, -1.0, 0.0, 1.0, 2.0], "stress_GPa": [-7.02, -3.38, 0.0, 3.12, 6.01], "volume_change_per_unit_strain": 1.54, "lowest_form": {"plane": ["(0 1 0)", "(0 1 0)", null, "(0 0 1)", "(0 0 1)"], "mean_distance_from_H_to_its_1_nearest_B_Å": [1.253, 1.26, 1.266, 1.27, 1.275]}, "saddle": {"plane": ["(1 0 0)", "(1 0 0)", null, "(0 0 1)", "(0 0 1)"], "mean_distance_from_H_to_its_1_nearest_As_Å": [1.604, 1.597, 1.591, 1.591, 1.592]}, "barrier_eV": [0.659, 0.71, 0.765, 0.813, 0.861]}, "uniaxial_stress_along_[1 1 0]_unless_another_is_named": {"strain_%": [-1.0, 0.0, 1.0], "stress_GPa": [-3.29, 0.0, 3.1], "volume_change_per_unit_strain": 0.76, "lowest_form": {"direction": ["[1 1 0]", null, "[1 -1 0]"], "mean_distance_from_H_to_its_1_nearest_B_Å": [1.265, 1.266, 1.269]}, "saddle": {"direction": ["[0 1 -1]", null, "[0 1 1]"], "mean_distance_from_H_to_its_1_nearest_As_Å": [1.598, 1.591, 1.591]}, "barrier_eV": [0.749, 0.765, 0.811]}}, "run_times": ["r²SCAN relaxation and search for lower states of the perfect supercell, in our DFT code (256 atoms): 246 s on 32 vCPUs (AMD EPYC).", "r²SCAN relaxation and search for lower states, in our DFT code (257 atoms): 260 s on 32 vCPUs (AMD EPYC).", "r²SCAN relaxations and searches for lower states under strain of the perfect supercell, in our DFT code, 8 runs (256 atoms): 311 to 777 s each on 32 vCPUs (AMD EPYC).", "r²SCAN relaxations and searches for lower states under strain, in our DFT code (257 atoms): 1,780 s on 32 vCPUs (AMD EPYC).", "r²SCAN saddle search and search for lower states, in our DFT code (257 atoms): 997 s on 32 vCPUs (AMD EPYC).", "r²SCAN saddle searches and searches for lower states under strain, in our DFT code (257 atoms): 1,569 s on 32 vCPUs (AMD EPYC).", "HSE06 relaxation and search for lower states of the perfect supercell, in our DFT code (256 atoms): 62 s on one H200.", "HSE06 relaxation and search for lower states, in our DFT code (257 atoms): 64 s on one H200.", "HSE06 saddle search and search for lower states, in our DFT code (257 atoms): 66 s on one H200.", "PBEsol relaxation and search for lower states of the perfect supercell, in our DFT code (256 atoms): 235 s on 16 vCPUs (AMD EPYC).", "PBEsol relaxation and search for lower states, in our DFT code (257 atoms): 424 s on 16 vCPUs (AMD EPYC).", "PBEsol saddle search and search for lower states, in our DFT code (257 atoms): 263 s on 16 vCPUs (AMD EPYC)."]}